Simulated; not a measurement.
{"fragment": "CHCHC", "formula": "C3H2", "covered_by": "I*, 4 in the cell, or 4.0 a nm²", "face": "Rh(111)", "about": "Part of a network of reactions for the thermal atomic layer deposition of Rh on itself. The slab was cut from the crystal at rev-vdW-DF2's lattice (a = 3.811 Å), and is 6.6 Å thick, with its lowest 50% of atoms held. In rev-vdW-DF2's tests of this slab with Cl, CO and an adatom, a finer k-mesh than the energies' moved an energy of adsorption by up to 0.01 eV (0.6%), a wider cell (where the site was the same) by 0.04 eV (2.1%), and more held layers by 0.06 eV (3.0%), where the percentages are of those energies' mean size. The clean slab has no moment in rev-vdW-DF2, but r²SCAN+rVV10 has a magnetic state that is 3 meV an atom lower, which isn't used.", "method": "Plane-wave PAW DFT in our DFT code. rev-vdW-DF2 made the structures and vibrations, from starts that learned potentials proposed, and r²SCAN+rVV10, optB88-vdW and RPBE are single points on those structures. optB88-vdW is close kin to rev-vdW-DF2, so their agreement shows little. RPBE has no dispersion, so it binds large fragments too weakly, to the slab and to each other. A star marks what is adsorbed. Energies are electronic, with no zero-point energy unless they say so. PET-MAD ran with D3 dispersion. The slab is Rh64, with its lowest 32 atoms held, in a cell of 1.01 nm² by 22.5 Å, with a dipole correction. Its k-mesh is 2×2 shifted for structures and 3×3 shifted for energies, which are extrapolated from a Gaussian smearing of 0.2 eV. Each energy had a search for lower electronic states. rev-vdW-DF2's also tested for a magnet, and the other methods have spin only where it found one. In a bond or a structure the slab's atoms are marked (s) and the layer's (l), and z is from the slab's highest atom under the layer alone. Atoms count as bonded within 1.22 times the sum of their covalent radii plus 0.1 Å, and hollows of different stacking aren't told apart. Wavenumbers are with the slab held still, so by the reduced mass the stretch of a bond to one of its atoms is too low, by up to about half where that atom is much the lighter. The layer is held still too, so the stretch of a heavy atom's bond to one of its light atoms can be several times too low. The layer's copies are spectators, and whatever the equation names is added to them. Every structure has that same count, which stay whole on the slab but are arranged anew, and its energy is taken against the layer alone, as its own search arranged it, which needn't be the lowest way. What is added can squeeze the spectators into the rest of a small cell, which can cost more than on a wide face at this coverage. Only a metal atom that is added, bare or in a complex, may bond to spectators, and not if one of its ligands is their like. Any other bond to one counts as another species, and so as another step. Whether such a layer would form, or last at a process's temperature, isn't tested here.", "the_layer_alone_in_rev-vdW-DF2": {"copies_by_their_bonds": {"I to 3 Rh": 4}}, "known_errors": ["Against 9 binding energies of H, O and small molecules on Ru, Rh and Ir, derived from measurements, the mean absolute error was 0.33 eV (29% of the mean size) in rev-vdW-DF2, 0.49 (43%) in r²SCAN+rVV10, 0.33 (29%) in optB88-vdW and 0.29 (25%) in RPBE. In rev-vdW-DF2, all of them were too strong. RPBE's error is mostly that of NH₃ and two alkanes, which it binds too weakly or not at all. In rev-vdW-DF2, 7 differences between them of over 0.2 eV (0.61 on average) were 25% off, and 100% had the right sign. So rev-vdW-DF2 missed our pass mark (0.2 eV and 25%, with differences under 50% off and 85% right in sign). Trends between faces are barely tested. No measured case had a halogen, a precursor or a large ligand, or was on Mo or a compound.", "That check is of clean faces. Among spectators only two values were checked, water's binding among O on Ru and CO's barrier to burning among O on Rh (with 0.44 of a layer, against the measured 0.5), and the mean absolute error was 0.18 eV (20% of the mean size) in rev-vdW-DF2, 0.33 (37%) in r²SCAN+rVV10, 0.18 (21%) in optB88-vdW and 0.27 (30%) in RPBE. These are too few for a pass.", "A lower arrangement may exist. A fragment that is no step's reactant has seldom had such a start.", "Of 161 random states and tops on covered faces, a search twice as long from another seed found one lower by over 0.1 eV for 29 (18%), by 1.12 eV at most, and only a higher one for 25. It found one for 1 of the 2 that had none.", "In 14 random cases with no spin in the narrower cells, VASP's r²SCAN+rVV10 gave the saddles' heights over their two ends within 0.008 eV of this program's on average (1.0% of their mean size), and 0.04 eV at worst."], "search": "The learned potential PET-MAD relaxed 56 starts, and then 32 changes to the lowest. Some were set aside, as it broke up (5 starts); it bonded to a spectator (1 start). Another learned potential relaxed the lowest again. DFT relaxed 5 of the proposed structures.", "reaction": "3 CH4(g) → CHCHC* + 5 H2(g)", "its_energy_eV": {"covered": {"rev-vdW-DF2": 3.7, "r²SCAN+rVV10": 3.97, "optB88-vdW": 3.79, "RPBE": 5.0, "range": "1.30 eV, 32% of their mean size (0.27 eV without RPBE)", "signs": "agree"}, "clean": {"rev-vdW-DF2": 3.11, "r²SCAN+rVV10": 3.33, "optB88-vdW": 3.22, "RPBE": 4.23}}, "rise_from_the_clean_face_eV": {"rev-vdW-DF2": 0.6, "r²SCAN+rVV10": 0.65, "optB88-vdW": 0.57, "RPBE": 0.77, "range": "0.20 eV, 31% of their mean size (0.08 eV without RPBE)", "signs": "agree"}, "in_rev-vdW-DF2": {"bonded": "C to 3 Rh; C to 1 Rh; C to 2 Rh", "bonded_on_the_clean_face": "C to 3 Rh; C to 1 Rh; C to 2 Rh", "bonds_to_the_slab_Å": {"C1–Rh(s)": [1.93, 1.95, 2.05], "C2–Rh(s)": [2.23], "C4–Rh(s)": [2.01, 2.27]}, "own_bonds_Å": {"C1–C2": 1.43, "C2–H3": 1.1, "C2–C4": 1.42, "C4–H5": 1.1}, "bader_charge_e": -0.48, "bader_charges_e": {"C1": -0.33, "C2": -0.06, "H3": 0.06, "C4": -0.21, "H5": 0.05}, "work_function_eV": {"the_layer_alone": 4.45, "with_it": 4.37}, "wavenumbers_cm-1": "210 259 339 424 489 496 651 743 867 1040 1124 1197 1298 2997 3013", "to_the_nearest_spectators_Å": ["H5–I(l) 3.05", "C1–I(l) 3.54", "H5–I(l) 4.19"], "structure_Å": "C1 0.00 0.00 1.19; C2 -0.68 -0.84 2.13; H3 -1.18 -0.43 3.02; C4 -0.82 -2.19 1.75; H5 -1.41 -2.82 2.42; Rh(s) -1.50 -0.82 0.07; Rh(s) 1.35 -0.80 0.03; Rh(s) -0.05 1.57 0.06; Rh(s) -0.07 -3.11 0.13; I(l) -4.24 -3.95 2.19; I(l) 2.91 -1.72 2.24; I(l) -1.40 -7.01 2.20"}, "run_times": ["a search for a fragment's layers with the learned potential PET-MAD (74 atoms): 710 s on 16 vCPUs (AMD EPYC).", "anneals by molecular dynamics, and relaxations with a learned potential, and not DFT (68 atoms): 116 s on one shared H100.", "relaxations with a learned potential, and not DFT, 2 runs (68 to 73 atoms): 1 to 2 s each on one shared H100.", "rev-vdW-DF2 relaxation of a slab in our DFT code, 9 runs (68 to 73 atoms): 39 to 122 s each on 16 vCPUs (AMD EPYC).", "rev-vdW-DF2 single point on a slab in our DFT code, with a search for lower electronic states, 3 runs (68 to 73 atoms): 21 to 250 s each on 16 vCPUs (AMD EPYC).", "a search for a fragment's poses with the learned potential PET-MAD (69 atoms): 176 s on 16 vCPUs (AMD EPYC).", "a search for a fragment's poses among spectators with the learned potential PET-MAD (73 atoms): 325 s on 16 vCPUs (Intel Xeon).", "r²SCAN+rVV10 single point on a slab in our DFT code, with a search for lower electronic states, 2 runs (68 to 73 atoms): 128 to 286 s each on 16 vCPUs (AMD EPYC, Intel Xeon).", "optB88-vdW single point on a slab in our DFT code, with a search for lower electronic states, 2 runs (68 to 73 atoms): 70 to 102 s each on 16 vCPUs (AMD EPYC, Intel Xeon).", "RPBE single point on a slab in our DFT code, with a search for lower electronic states, 2 runs (68 to 73 atoms): 33 to 41 s each on 16 vCPUs (AMD EPYC).", "rev-vdW-DF2 force constants of an adsorbate by finite differences in our DFT code (73 atoms): 879 s on 16 vCPUs (Intel Xeon)."]}